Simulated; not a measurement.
{"conductor": "CoAl (CsCl type)", "space_group": "Pm-3m (221)", "shape": "a free-standing wire along [110]", "atoms_in_the_bare_cut's_repeat": "Al6Co6", "nominal_diameter_nm_at_PBEsol's_lattice": 0.66, "series": ["The wires of CoAl (CsCl type) along [110]"], "about": "The ballistic conductance counts the channels that are open along the current, with the atoms at rest. It's the most that this perfect periodic structure could pass, with ideal contacts, and isn't a resistivity: a real line conducts far less once it's longer than a mean free path, and roughness can scatter its surface's states most.", "method": "Plane-wave PAW DFT in VASP, in PBEsol, r²SCAN and RPBE, at 450 eV, with the datasets Al and Co, about 11 Å of vacuum and no dipole correction. The structure is PBEsol's, and in r²SCAN and RPBE it's scaled evenly to that method's own bulk volume, without being relaxed again. The self-consistent run, which gives the work function, has a Gaussian smearing of 0.06 eV, and k-points that span 60 Å or more. In its fixed potential we took the bands and their slopes at 64 k-points in PBEsol, on a mesh that is 4 times as fine near the Fermi level. Our own script then continued each level linearly across its cell of that mesh, found the chemical potential at 300 K, and averaged the number of open channels over the electrons' energies. The bulk's values are calculated likewise, along the same direction. The nominal diameter and cross-section are those of a cylinder that holds the conductor's atoms at the bulk's mean volume for an atom. The excess energy is at 0 K, over as much of the bulk crystal as its atoms make. 1 fΩ m² is 10⁻¹⁵ Ω m², and one quantum is 77.5 µS.", "structure_found_by": "Of the round cuts of about this diameter through the crystal, we took the one that breaks the fewest bonds for its girth and keeps near the formula, by a count of bonds and not by DFT. It keeps PBEsol's bulk lattice along its axis, in the shortest repeat. PBEsol relaxed all its atoms, both as cut and from a shaken start with no symmetry. The shaken one ended no lower, to within 5 meV, so PBEsol then relaxed the other. Longer repeats and other packings weren't searched, so it needn't be the lowest form, and a real wire might reconstruct or break up. PBEsol's relaxation has 0.1 eV of smearing, and k-points that span 40 Å or more. With those it also tried a start with parallel moments and one with mixed signs. The cell is 0.206 eV lower with moments, so it was relaxed again with them, and the other methods start from those. Each method's final run also started from larger moments, whose state is taken, with no further relaxation, if it's over 3 meV lower. PBEsol was also searched again with its final run's settings, from parallel and mixed moments, and the lowest settled state is taken if it's over 3 meV lower, in that method alone and with no further relaxation. Another magnetic order may be lower still.", "tests": "Our sums gave free electrons' exact conductance within 1% in one, two and three dimensions, but they can miscount at a node or a small gap, usually upwards, unless the mesh there is very fine. Several metals' bulk conductances are within about 1% of those that a second code, our DFT code, gave by another method, and CoSi's and CuAl2's within 3%. A finer mesh moved most tested bulks' by at most about 1%. In six wires, of Cu, Ru, Mo, NiAl, CoSi and NbAs, a cutoff of 600 eV, 5 Å more vacuum or denser k-points in the self-consistent run moved r²SCAN's conductance by at most 1.3%, its excess energy by 0.2% and its work function by 0.09 eV (2%). Two other settings matter more. ", "lab_check": "The conductance hasn't been checked against measurements. The work functions missed our check, on 24 clean faces of ten elements, in films of 1.5 nm or more, against Derry, Kern and Worth's recommended values (as arXiv:1902.07811 quotes them). On average r²SCAN's were 0.28 eV (5.9%) off, PBEsol's 0.20 eV (4.2%) and RPBE's 0.41 eV (8.7%), mostly too low, where our mark was 5%. Their changes between faces were 38 to 43% off, against a mark of 35%, though about 89% had the right sign.", "results": {"PBEsol": {"ballistic_conductance_along": {"[110]": {"in_quanta_of_2e2_over_h": 3.33, "per_area_of_the_cross_section_per_fOhm_m2": 0.763, "the_bulk's_per_fOhm_m2": 0.436, "over_the_bulk's": 1.75, "quanta_with_the_chemical_potential_shifted_by_eV": {"-0.2": 3.5, "-0.1": 4.06, "+0.1": 3.51, "+0.2": 3.15}, "percent_in_the_up_spin": 57, "conductivity_over_the_bulk's_if_all_states_had_one_lifetime": 1.04}}, "density_of_states_at_the_chemical_potential_per_eV_and_atom_of_the_conductor": 0.814, "the_bulk's_density_of_states": 0.343, "work_function_eV": 4.36, "excess_energy_eV_per_atom": 1.306, "excess_energy_per_nominal_surface_J_m2": 3.05, "moments_in_the_atoms'_spheres_muB": {"least": -0.03, "most": 1.31, "sum": 4.95}}, "r²SCAN": {"lengths_scaled_by": 0.9994, "ballistic_conductance_along": {"[110]": {"in_quanta_of_2e2_over_h": 2.35, "per_area_of_the_cross_section_per_fOhm_m2": 0.539, "the_bulk's_per_fOhm_m2": 0.379, "over_the_bulk's": 1.42, "quanta_with_the_chemical_potential_shifted_by_eV": {"-0.2": 3.31, "-0.1": 3.36, "+0.1": 1.54, "+0.2": 1.15}, "percent_in_the_up_spin": 82, "conductivity_over_the_bulk's_if_all_states_had_one_lifetime": 1.25}}, "density_of_states_at_the_chemical_potential_per_eV_and_atom_of_the_conductor": 0.429, "the_bulk's_density_of_states": 0.299, "work_function_eV": 4.37, "excess_energy_eV_per_atom": 1.221, "excess_energy_per_nominal_surface_J_m2": 2.86, "moments_in_the_atoms'_spheres_muB": {"least": -0.08, "most": 1.59, "sum": 6.45}}, "RPBE": {"lengths_scaled_by": 1.0172, "ballistic_conductance_along": {"[110]": {"in_quanta_of_2e2_over_h": 3.24, "per_area_of_the_cross_section_per_fOhm_m2": 0.718, "the_bulk's_per_fOhm_m2": 0.419, "over_the_bulk's": 1.71, "quanta_with_the_chemical_potential_shifted_by_eV": {"-0.2": 4.51, "-0.1": 3.46, "+0.1": 3.21, "+0.2": 2.9}, "percent_in_the_up_spin": 62, "conductivity_over_the_bulk's_if_all_states_had_one_lifetime": 1.41}}, "density_of_states_at_the_chemical_potential_per_eV_and_atom_of_the_conductor": 0.652, "the_bulk's_density_of_states": 0.374, "work_function_eV": 4.21, "excess_energy_eV_per_atom": 1.088, "excess_energy_per_nominal_surface_J_m2": 2.46, "moments_in_the_atoms'_spheres_muB": {"least": -0.04, "most": 1.4, "sum": 5.57}}}, "agreement_on_the_conductance_per_area": {"[110]": {"range_across_methods_as_percent_of_their_mean": 33, "it_is": "above the bulk's in every method"}}, "inside_the_wire": {"about": "In PBEsol. The shares of the conductance along [110] weigh each state by its projections on the atoms' spheres, which favour d orbitals.", "a_bond_joins_atoms_of_the_ideal_cut_within_A": 2.93, "percent_of_the_bulk's_bonds_lost": 39, "mean_change_in_a_bond's_length_percent": -1.9, "widest_distance_across_between_nuclei_A": 5.6, "percent_of_atoms_that_lost_a_bond": 92, "percent_of_the_conductance_on_those": 99}, "structure_in_PBEsol": {"repeat_A": [[3.9926, 0.0, 0.0]], "currents'_directions": {"[110]": [1.0, 0.0, 0.0]}, "atoms_A": [["Al", 1.996, 4.266, 7.7], ["Co", 0.0, 4.035, 6.287], ["Co", 0.0, 4.1, 9.112], ["Al", 0.0, 6.204, 7.781], ["Co", 1.996, 6.138, 6.318], ["Al", 0.0, 1.992, 7.737], ["Co", 1.996, 6.121, 9.018], ["Co", 1.996, 2.282, 6.523], ["Al", 1.996, 4.152, 5.017], ["Co", 1.996, 2.297, 8.92], ["Al", 1.996, 4.194, 10.378], ["Al", 0.0, 6.12, 5.104]], "their_moments_muB": [-0.02, 0.39, 0.69, -0.01, 0.41, -0.02, 0.96, 1.28, -0.02, 1.31, -0.03, 0.0]}, "run_times": ["PBEsol relaxation of a bulk crystal, in VASP (2 atoms): 5 s on 16 vCPUs (AMD EPYC).", "PBEsol bands of a bulk crystal, in VASP (2 atoms): 82 s on 16 vCPUs (AMD EPYC).", "r²SCAN relaxation of a bulk crystal, in VASP, 2 runs (2 atoms): 16 to 30 s each on 16 vCPUs (AMD EPYC).", "r²SCAN bands of a bulk crystal, in VASP (2 atoms): 194 s on 16 vCPUs (AMD EPYC).", "RPBE relaxation of a bulk crystal, in VASP, 2 runs (2 atoms): 6 to 12 s each on 16 vCPUs (AMD EPYC).", "RPBE bands of a bulk crystal, in VASP (2 atoms): 70 s on 16 vCPUs (AMD EPYC).", "PBEsol relaxation of a wire, in VASP, 4 runs (12 atoms): 35 to 207 s each on 32 vCPUs (AMD EPYC, Intel Xeon).", "PBEsol single point of a wire, in VASP, 5 runs (12 atoms): 73 to 225 s each on 32 vCPUs (AMD EPYC, Intel Xeon).", "PBEsol bands of a wire, in VASP (12 atoms): 802 s on 32 vCPUs (Intel Xeon).", "PBEsol single point of a bulk crystal, in VASP (2 atoms): 14 s on 16 vCPUs (AMD EPYC).", "r²SCAN bands of a wire, in VASP (12 atoms): 1,338 s on 32 vCPUs (Intel Xeon).", "r²SCAN single point of a wire, in VASP (12 atoms): 223 s on 32 vCPUs (Intel Xeon).", "r²SCAN single point of a bulk crystal, in VASP (2 atoms): 35 s on 16 vCPUs (Intel Xeon).", "RPBE bands of a wire, in VASP (12 atoms): 464 s on 32 vCPUs (Intel Xeon).", "RPBE single point of a wire, in VASP (12 atoms): 100 s on 32 vCPUs (AMD EPYC).", "RPBE single point of a bulk crystal, in VASP (2 atoms): 23 s on 16 vCPUs (AMD EPYC)."]}